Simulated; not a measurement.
{"formula": "ZnO", "space_group": "P6_3mc", "property": "elastic stiffness", "method": {"name": "r²SCAN, from the stresses under strains of about 1% with the atoms relaxed, at 0 K", "program": "dft", "known_error": "In our tests of r²SCAN on semiconductors and insulators without moments, the bulk modulus was typically 6% from the measured one (167 crystals), and the shear modulus 4%, mostly too high (57)."}, "notes": ["The constants are the independent ones, in Voigt's notation, with x along a and y in the plane of a and b.", "The first three moduli are a polycrystal's, as Hill's means of Reuss's and Voigt's bounds, and they give the sound speeds and the Debye temperature. The hydrostatic bulk modulus is a single crystal's, in the limit of zero pressure. The minimum conductivity is Cahill's estimate of what vibrations alone would carry in the same solid fully disordered, at high temperature, and isn't the crystal's.", "An elastically stable crystal can still have unstable vibrations.", "The remaining notes are on the crystal's structure and ground state.", "The gap of an oxide of Zn, Cd, In or tetravalent Sn in r²SCAN is often half the real one."], "structure": {"cell": {"a": 3.236, "c": 5.21}, "sites": [["Zn", "2b", "1/3", "2/3", 0], ["O", "2b", "1/3", "2/3", 0.3798]], "relaxed_in": "r²SCAN", "starting_structure": "a measured one from the Crystallography Open Database"}, "values": {"bulk_modulus_GPa": 150, "shear_modulus_GPa": 42.1, "young_modulus_GPa": 115, "poisson_ratio": 0.37, "elastically_stable": true, "elastic_constants_GPa": {"C11": 210, "C12": 129, "C13": 113, "C33": 220, "C44": 38.1}, "density_g_per_cm3": 5.72, "hydrostatic_bulk_modulus_GPa": 150, "bulk_modulus_bounds_GPa": [150, 150], "shear_modulus_bounds_GPa": [41.7, 42.4], "universal_anisotropy_index": 0.09, "bulk_over_shear_modulus": 3.57, "young_moduli_along_x_y_z_GPa": [119, 119, 145], "linear_compressibilities_along_x_y_z_per_TPa": [2.19, 2.19, 2.29], "longitudinal_sound_speed_km_per_s": 6.0, "transverse_sound_speed_km_per_s": 2.71, "mean_sound_speed_km_per_s": 3.06, "debye_temperature_K": 400, "minimum_lattice_thermal_conductivity_W_per_m_K": 1.2}, "measured": ["The measured bulk modulus is 143 GPa, from the elastic constants, on a single crystal (quoted by Toher et al., arXiv:1611.05714, 2016).", "The measured isotropic Poisson's ratio is 0.345, from the elastic constants, on a single crystal (quoted by Toher et al., arXiv:1611.05714, 2016).", "The measured longitudinal speed of sound is 5.96 km/s, from the elastic constants, on a single crystal (assessed by Anderson, American Mineralogist, 1966).", "The measured transverse speed of sound is 2.84 km/s, from the elastic constants, on a single crystal (assessed by Anderson, American Mineralogist, 1966).", "The measured Debye temperature is about 414 K, from the heat capacity at low temperatures (assessed by Pässler, Physica Status Solidi (b), 2009).", "The measured elastic constants are C₁₁ = 209.7 GPa, C₁₂ = 121.1 GPa, C₁₃ = 105.1 GPa, C₃₃ = 210.9 GPa and C₄₄ = 42.5 GPa, at room temperature, on a single crystal (quoted by Yousefpour and Bhattacharya, arXiv:2612.09144, 2026).", "Crystals usually soften as they warm, so a modulus that is measured at room temperature tends to lie below the true one at 0 K.", "Measured: C11 209.7 GPa (single crystal).", "Measured: C12 121.1 GPa (single crystal).", "Measured: C12 120 GPa (zincite, single crystal, 298 K).", "Measured: C12 117.7 GPa (wurtzite, 298 K).", "Measured: C13 104 GPa (zincite, single crystal, 298 K).", "Measured: C13 105.1 GPa (single crystal).", "Measured: C13 105.1 GPa (single crystal, 300 K).", "Measured: C33 209.5 GPa (hexagonal).", "Measured: C33 210.9 GPa (single crystal).", "Measured: C33 210.9 GPa (single crystal, 300 K).", "Measured: C44 42.5 GPa (hexagonal, single crystal, 293 K).", "Measured: C44 42.47 GPa (single crystal, 300 K).", "Measured: C44 44.1 GPa (zincite, single crystal, 298 K).", "Measured: Debye temperature 419.1 K (wurtzite, 298 K, from elastic constants, Hill average of single-crystal elastic constants, ultrasonic pulse).", "Measured: Debye temperature 400 K (wurtzite, 300 K).", "Measured: Debye temperature 414 K (calorimetric, T→0 limit from published cryogenic heat capacities).", "Measured: Poisson's ratio 0.358 (hexagonal, polycrystal, 293 K).", "Measured: Poisson's ratio 0.356 (wurtzite, Voigt average from measured single-crystal stiffnesses).", "Measured: Young's modulus 129 GPa (approximate, value used for microwire).", "Measured: Young's modulus 124 GPa (wurtzite, Voigt average from measured single-crystal stiffnesses).", "Measured: Young's modulus 123 GPa.", "Measured: bulk modulus 139.4 GPa (adiabatic).", "Measured: bulk modulus 139.4 GPa (wurtzite).", "Measured: bulk modulus 139 GPa (wurtzite, low-temperature limit).", "Measured: density 5.606 g/cm³ (bulk).", "Measured: density 5.606 g/cm³ (zincite).", "Measured: density 5.68 g/cm³ (hexagonal (6mm), single crystal).", "Measured: longitudinal speed of sound 6350 m/s.", "Measured: longitudinal speed of sound 6.4 km/s (zincite).", "Measured: longitudinal speed of sound 6.33 km/s.", "Measured: shear modulus 45.6 GPa (ceramic, pore-free).", "Measured: shear modulus 44.2 GPa.", "Measured: shear modulus 44.2 GPa (zincite, polycrystal, 298 K, 99% dense, ultrasonic interferometry).", "Measured: transverse speed of sound 2868 m/s (ceramic, conventionally sintered, extrapolated to zero porosity, ultrasonic velocity).", "Measured: transverse speed of sound 2.84 km/s (293 K)."], "ground_state": {"method": "r²SCAN", "program": "dft", "energy_above_hull_meV_per_atom": 0, "magnetic_order": "none"}, "run_times": {"this_property": ["r²SCAN relaxation in a fixed cell for the elastic constants, 4 runs (4 atoms, 486 k-points, 4 steps): 27 to 61 s each on 4 vCPUs (Intel Xeon), summing to 2.4 min."]}}